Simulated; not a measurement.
{"formula": "Rb2WCl6", "space_group": "C2/m", "property": "band gap", "method": {"name": "HSE06, without phonons or spin–orbit coupling", "program": "dft", "known_error": "In our one test on a magnet of a 4d or 5d metal HSE06's gap was about 2 eV wider than the measured one, and in 44 magnetic insulators of 3d metals it missed by 0.7 eV on average."}, "notes": ["Those differ slightly, which adds to the error of any difference between the runs, and can by itself fail a check.", "Whether the gap is direct is judged in the zone of the magnetic cell, which is twice as large as the crystal's primitive cell and folds its bands.", "Spin–orbit coupling, which is left out, may change this gap.", "An atomic sphere holds only a third to three quarters of a 4d or 5d ion's spin.", "The remaining notes are on the crystal's structure and ground state.", "The magnetic orders were compared without spin–orbit coupling, which is strong on W, and can change which is lowest.", "r²SCAN+U+rVV10 can choose the wrong magnetic order, or give one to a crystal that really has none.", "With a U, an order of the d orbitals can distort a crystal far more than it really does."], "caution": "The crystal's structure or ground state is in some doubt; see the notes after the results.", "values": {"band_gap_eV": 1.34, "gap_type": "indirect", "least_direct_gap_eV": 1.46, "band_gap_with_spin_orbit_eV": null, "sizes_of_the_largest_moments_within_atomic_spheres_μB": {"W": 1.22}}, "structure": {"cell": {"a": 12.179, "b": 6.978, "c": 6.996, "beta": 124.64}, "sites": [["Rb", "4i", 0.2501, 0, 0.7505], ["W", "2a", 0, 0, 0], ["Cl", "4i", 0.2401, 0, 0.2405], ["Cl", "8j", 0.0001, 0.242, 0.2423]], "relaxed_in": "r²SCAN+U+rVV10 (U = 3 eV on W)", "starting_structure": "a measured one from the Crystallography Open Database"}, "ground_state": {"method": "r²SCAN+U+rVV10", "program": "dft", "energy_above_hull_meV_per_atom": 0, "band_gap_eV": 1.64, "band_gap_with_spin_orbit_eV": 1.66, "magnetic_order": "antiferromagnetic"}, "notes_on_the_results": {"notes": ["HSE06 with spin–orbit coupling isn't set up here for magnets. The change that the coupling makes in r²SCAN+U+rVV10 would leave a gap of 1.35 eV, but what it does to this partly filled shell there needn't hold in HSE06.", "The remaining notes are on the crystal's structure and ground state.", "The crystal's structure is within 0.1 Å of space group Fm-3m.", "The crystal's relaxation began in space group Fm-3m with 9 atoms in the primitive cell, and didn't keep that symmetry.", "The spins lie 7.0 Å or more apart and hardly couple, so they would be paramagnetic at all but the lowest temperatures.", "The gap in r²SCAN+U+rVV10 may be too narrow, but a U on Mo or W can also open a gap in a crystal that is really a metal."]}, "run_times": {"this_property": ["HSE06 single point with band energies (18 atoms, 18 k-points, bands at 6 k-points, spin-polarised): 64 s on 16 vCPUs (AMD EPYC).", "PBEsol+U single point, 2 runs (18 atoms, 8 k-points, spin-polarised): 8 to 12 s each on 4 vCPUs (AMD EPYC).", "PBEsol+U search for the lowest filling of the orbitals (18 atoms, 8 k-points, spin-polarised, light settings): 2.2 min on 4 vCPUs (AMD EPYC).", "HSE06 single point with band energies (18 atoms, 18 k-points, bands at 6 k-points, spin-polarised): 5.7 min on 16 vCPUs (AMD EPYC).", "Together these used 2.0 vCPU-hours."]}}